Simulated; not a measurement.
{"formula": "Ba3La3Ti4NbO18", "space_group": "R3m", "property": "spin–orbit splittings at the band edges", "method": {"name": "r²SCAN with spin–orbit coupling", "program": "dft", "known_error": "In our tests on 11 semiconductors with no atom heavier than tellurium, r²SCAN's split-off energies were typically 5% under the measured ones (in Carrier and Wei, arXiv:cond-mat/0403409), while its gaps are usually too narrow, and its spin splittings have had only one test against measurement (Sakano et al., arXiv:1205.3005)."}, "notes": ["The bands, and so the gap, were made self-consistent with spin–orbit coupling, with no atom moved.", "Coordinates of k are in the reciprocal axes of the conventional cell.", "The remaining notes are on the crystal's structure and ground state.", "The gap in r²SCAN is typically 20 to 30% too narrow, by our tests."], "structure": {"cell": {"a": 5.624, "c": 40.892}, "sites": [["Ba", "3a", 0, 0, 0], ["Ba", "3a", 0, 0, 0.1732], ["Ba", "3a", 0, 0, 0.4464], ["La", "3a", 0, 0, 0.2721], ["La", "3a", 0, 0, 0.5481], ["La", "3a", 0, 0, 0.7234], ["Ti", "3a", 0, 0, 0.0847], ["Ti", "3a", 0, 0, 0.3605], ["Ti", "3a", 0, 0, 0.6372], ["Ti", "3a", 0, 0, 0.9134], ["Nb", "3a", 0, 0, 0.8118], ["O", "9b", 0.1628, 0.8372, 0.6125], ["O", "9b", 0.164, 0.836, 0.7765], ["O", "9b", 0.1657, 0.8343, 0.501], ["O", "9b", 0.1665, 0.8335, 0.0563], ["O", "9b", 0.168, 0.832, 0.3356], ["O", "9b", 0.1695, 0.8305, 0.8939]], "relaxed_in": "r²SCAN", "starting_structure": "a calculated one from the Alexandria database"}, "values": {"r²SCAN_gap_without_the_coupling_eV": 2.94, "r²SCAN_gap_with_the_coupling_eV": 2.93, "valence_top_at": "Γ", "conduction_bottom_at": "zone-boundary point k = (0, 0, 1.5)", "valence_spin_splitting_meV": 0, "valence_spin_splitting_coefficient_α_eV_Å": "under 0.05", "conduction_spin_splitting_meV": 0, "conduction_spin_splitting_coefficient_α_eV_Å": "under 0.05"}, "ground_state": {"method": "r²SCAN", "program": "dft", "energy_above_hull_meV_per_atom": 43, "magnetic_order": "none"}, "notes_on_the_results": {"notes": ["Without the coupling, the conduction edge at the zone-boundary point k = (0, 0, 1.5) has three levels within 38 meV. With it, the second pair of levels there lies 16 meV higher than the first, and the third 57 meV higher. The closest fit to one threefold level has a split-off energy of 34 meV, with the reverse of the coupling's sign in p orbitals. That doesn't count as a value, since they may be unrelated f levels of La.", "Without the coupling, the valence edge isn't a threefold level that lies clear of the other bands, so it gets no split-off energy.", "Spins at the valence edge: the band's two branches lie within 1 meV of each other. Near Γ they have no splitting that is linear in k, or one with a coefficient under 0.05 eV Å.", "Spins at the conduction edge: the band's two branches lie within 1 meV of each other. Near the zone-boundary point k = (0, 0, 1.5) they have no splitting that is linear in k, or one with a coefficient under 0.05 eV Å."]}, "run_times": {"this_property": ["r²SCAN+SOC single point with band energies (29 atoms, 32 k-points, with a search for the band edges over many further k-points): 75 s on 16 vCPUs (AMD EPYC)."]}}